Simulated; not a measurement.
{"title": "Electromigration barriers: the Ru vacancy on Ru2Si(010)", "crystal": {"formula": "Ru2Si", "structure": "space group Pnma", "space group": "Pnma (62)", "r²SCAN conventional cell's edges in Å, and its angles": [5.265, 4.005, 7.392, 90.0, 90.0, 90.0]}, "face": "An ideal cut, bare and relaxed, with no search for a reconstruction or segregation. It has Ru and Si outermost. Of the 5 densest lattice planes that were compared, this has the lowest r²SCAN surface energy, as the mean of a cut's two sides.", "method": "Plane-wave PAW DFT, in a periodic slab of 120 atoms, 8.0 Å thick, with its lowest layers held, about 15 Å of vacuum and a dipole correction, at the perfect crystal's lattice at 0 K, with no spin–orbit coupling or zero-point energy. The learned potential PET-MAD proposed the starting structures, and gives none of the values. Structures and vibrations are r²SCAN's, without spin, with 0.25 eV of Gaussian smearing and k-points about 0.24 Å⁻¹ apart. Energies are single points on an interpolated mesh that is twice as fine, extrapolated from 0.15 eV of smearing to none, each with a search for lower electronic and magnetic states at 0.24 Å⁻¹. PBEsol and RPBE take those structures, scaled to their own volumes of the crystal. The smooth cutoff's middle is 450 eV in r²SCAN and 360 eV in the others. The vibrations of form 2 were run separately, in 14 minutes on an H100, and aren't among its listed runs.", "lab_check": "This method missed its lab check. The main method differed from 11 measured barriers of a metal's own adatom, on faces of Al, Cu, Ir, Rh and W, by 22% on average (9 too high), and gave no value for 1 more. Our limit for passing is 20%. Vacancies, formation energies and compounds' faces are unchecked.", "our_tests": "In r²SCAN, on pure metals, larger slabs moved 47 defects' easiest barriers on average by 5% of their mean size (0.29 eV at most, and 8 by over 10%), their formation energies by 10% (0.22 eV, and 22), and 39 activation energies by 4% (0.28 eV, and 7). Denser k-points moved barriers and activation energies by under 1% on average, and δD's prefactor by up to twofold. Compounds' faces weren't tested so. A search can miss a lower form or route. ", "about": "As this defect travels it carries 1 Ru atom the other way. A migration barrier is the highest saddle of the lowest route found on which the defect advances without end, over the lowest form that has the same atoms, which needn't lie on that route. How much it carries depends on its number too, so the activation energy adds its formation energy, with atoms taken from or given to the bulk. That is an effective energy at 300 °C, with the chemical potentials that the bulk's single defects set at the exact composition. δD is its number per area in equilibrium, with its vibrations' entropy, times its diffusion coefficient and an atom's volume, on a terrace with no steps or thermal expansion. Neither δD nor the activation energy is given where it forms for under 0.15 eV in this slab, since a face with so cheap a defect wouldn't stay as it was cut. Rates are from classical harmonic transition-state theory, with the forms in equilibrium with each other, and are poor for barriers under about 0.15 eV. All methods use r²SCAN's vibrations of all the free atoms, in which any mode under 0.8 THz counts as that, but for a saddle's unstable one. Diffusion is that of a walk on the listed hops. A hop with no prefactor of its own takes that of r²SCAN's limiting one, and a form with no vibrations of its own takes the entropy of r²SCAN's lowest. The walk's count of parallel paths can be threefold off. The temperatures stand for a working chip, an accelerated test and the hottest step in making its wiring, at zero pressure. The current's force isn't calculated here. Lengths are in Å, volumes in Å³, charges in e and moments in μB. Bader charges are rough, and are left out where the program found their basins unstable.", "search": {"about": "The potential tried hops of near atoms of either element into an empty site, and of two in a chain where one alone fell back. The defect had to stay within about 5 Å across, with at most three further misplaced atoms or empty sites, and no deeper than 1.6 Å. It sought no saddle over 7 eV. r²SCAN screened the likely hops by single points, and refined the lowest routes by climbing-image elastic bands.", "on the potential": {"forms": 33, "elastic bands": 161}, "in r²SCAN": {"single points": 26, "relaxations": 3, "elastic bands": 5}}, "effective formation energy of its lowest form, eV": {"RPBE": 0.7}, "supercell": [[10.5297, -7.3918, 0.0], [10.5297, 7.3918, 0.0], [0.0, 0.0, 23.0]], "top layers of the clean face, in r²SCAN": {"Si": {"mean Bader charge": 0.48}, "Ru": {"mean Bader charge": -0.35}}, "forms, with energies over each method's lowest": [{"form": 1, "energy, eV": {"r²SCAN": 0.0, "PBEsol": 0.04, "RPBE": 0.0}, "in r²SCAN": {"parts": [{"part": "Ru vacancy", "site's depth under the top": 0.1, "neighbours": {"Si": "1 at 2.30, 1 at 2.85, 1 at 2.87", "Ru": "1 at 2.59, 1 at 2.63, 1 at 2.72, 1 at 2.74, 1 at 2.96, 1 at 3.05"}, "neighbours in the perfect cell": {"Si": "1 at 2.38, 1 at 2.41, 1 at 2.83", "Ru": "1 at 2.63, 2 at 2.68, 1 at 2.78, 1 at 2.82, 1 at 2.88"}, "neighbours' mean Bader charges": {"Si": 0.66, "Ru": -0.41}}], "structure": {"elements, in order": "Si16Ru32Si24Ru47", "positions": [[11.5848, -4.4181, 6.5], [3.6875, 0.7222, 6.5], [14.7395, -2.9737, 8.5027], [12.1071, -0.7222, 8.5027], [6.3199, 2.9737, 6.5], [8.9523, 0.7222, 6.5], [9.4747, 4.4181, 8.5027], [17.372, -0.7222, 8.5027], [11.5848, 2.9737, 6.5], [14.2172, 0.7222, 6.5], [14.7395, 4.4181, 8.5027], [1.5774, -0.7222, 8.5027], [6.3199, -4.4181, 6.5], [19.4821, 0.7222, 6.5], [9.4747, -2.9737, 8.5027], [6.8422, -0.7222, 8.5027], [10.6034, -2.1263, 6.5], [13.2358, -1.5696, 6.5], [14.0409, -4.179, 6.5], [0.8787, 0.4831, 6.5], [5.1912, 2.1263, 8.5027], [2.5587, 1.5696, 8.5027], [12.2834, -3.2127, 8.5027], [14.9158, -0.4831, 8.5027], [15.8683, -2.1263, 6.5], [18.5007, -1.5696, 6.5], [8.776, 3.2127, 6.5], [6.1436, 0.4831, 6.5], [10.456, 2.1263, 8.5027], [7.8236, 1.5696, 8.5027], [7.0185, 4.179, 8.5027], [20.1807, -0.4831, 8.5027], [10.6034, 5.2655, 6.5], [2.7061, -1.5696, 6.5], [14.0409, 3.2127, 6.5], [11.4085, 0.4831, 6.5], [15.7209, 2.1263, 8.5027], [13.0885, 1.5696, 8.5027], [12.2834, 4.179, 8.5027], [4.3861, -0.4831, 8.5027], [5.3385, -2.1263, 6.5], [7.971, -1.5696, 6.5], [8.776, -4.179, 6.5], [16.6733, 0.4831, 6.5], [10.456, -5.2655, 8.5027], [18.3533, 1.5696, 8.5027], [7.0185, -3.2127, 8.5027], [9.651, -0.4831, 8.5027], [11.5389, -4.3937, 10.5313], [3.7066, 0.7341, 10.4993], [14.7206, -3.0207, 12.5071], [12.0911, -0.6102, 12.5285], [11.9166, -4.6353, 14.4091], [3.7185, 0.609, 14.524], [6.334, 2.9775, 10.492], [8.9602, 0.6709, 10.536], [9.4499, 4.3322, 12.5101], [17.3523, -0.6659, 12.5107], [6.3273, 3.1562, 14.5465], [8.9162, 0.604, 14.4655], [11.5637, 2.9875, 10.5061], [14.1992, 0.7222, 10.4911], [14.7156, 4.3706, 12.5149], [1.5387, -0.6592, 12.4994], [11.5708, 3.0671, 14.5076], [14.1896, 0.6384, 14.4992], [6.3229, -4.4213, 10.4859], [19.4749, 0.71, 10.4982], [9.3927, -3.031, 12.6461], [6.83, -0.6569, 12.5579], [6.13, -4.2854, 14.5201], [19.412, 0.63, 14.5266], [10.5941, -2.1425, 10.5296], [13.2297, -1.5618, 10.5155], [13.9853, -4.1923, 10.5106], [0.857, 0.5354, 10.5115], [5.211, 2.1204, 12.4368], [2.5665, 1.5818, 12.5224], [12.2744, -3.1563, 12.5673], [14.9181, -0.4797, 12.5043], [13.2513, -1.5788, 14.3693], [14.3054, -4.297, 14.5272], [0.8588, 0.4478, 14.5275], [15.8603, -2.1402, 10.5069], [18.4994, -1.573, 10.5023], [8.779, 3.1934, 10.4821], [6.1477, 0.4791, 10.488], [10.458, 2.0898, 12.4709], [7.8352, 1.5809, 12.4534], [7.04, 4.1955, 12.5129], [20.1672, -0.5073, 12.5249], [15.8661, -2.0269, 14.3661], [18.4762, -1.6006, 14.4083], [8.791, 3.0522, 14.5154], [6.223, 0.7125, 14.5183], [10.6018, 5.2742, 10.516], [2.7051, -1.5444, 10.5112], [14.0197, 3.2204, 10.4861], [11.397, 0.4938, 10.4878], [15.7072, 2.1013, 12.4386], [13.0973, 1.6111, 12.4612], [12.2895, 4.2037, 12.5147], [4.4091, -0.4826, 12.5098], [10.5522, 5.2245, 14.398], [2.6813, -1.5768, 14.3938], [14.1047, 3.0988, 14.5031], [11.5101, 0.6929, 14.5335], [5.3275, -2.1251, 10.492], [7.9589, -1.5818, 10.5216], [8.784, -4.182, 10.5188], [16.652, 0.4807, 10.4836], [10.4405, -5.2491, 12.5681], [18.3414, 1.5783, 12.4519], [6.9578, -3.2069, 12.4914], [9.6862, -0.5533, 12.5338], [5.3237, -2.0444, 14.3843], [7.9678, -1.6612, 14.3825], [8.482, -4.3427, 14.5133], [16.7263, 0.6288, 14.4971]]}}}, {"form": 2, "energy, eV": {"r²SCAN": 0.1, "PBEsol": 0.0, "RPBE": 0.06}, "in r²SCAN": {"parts": [{"part": "Ru vacancy", "site's depth under the top": 0.0}], "its vibrations' entropy over form 1's, in k": 0.8, "its share of these defects at 300 °C": 0.23}}], "hops, with energies likewise": [{"hop": 1, "from form": 1, "to form": 2, "moves": ["Ru goes 2.99 Å, from Ru's site to Ru's site"], "saddle, eV": {"r²SCAN": 1.29, "PBEsol": 1.45, "RPBE": 1.23}}, {"hop": 2, "from form": 1, "to form": 1, "moves": ["Ru goes 2.69 Å, from Ru's site to Ru's site"], "saddle, eV": {"r²SCAN": 1.55, "PBEsol": 1.59, "RPBE": 1.41}, "r²SCAN Vineyard prefactor from form 1, THz": 36.0}, {"hop": 3, "from form": 2, "to form": 2, "moves": ["Ru goes 2.82 Å, from Ru's site to Ru's site", "Ru goes 2.75 Å, from Ru's site to Ru's site"], "saddle, eV": {"r²SCAN": 1.99, "PBEsol": 2.02, "RPBE": 1.84}}, {"hop": 4, "from form": 2, "to form": 2, "moves": ["Ru goes 3.79 Å, from Ru's site to Ru's site", "Si swings aside and back"], "saddle, eV": {"r²SCAN": 2.22, "PBEsol": 2.26, "RPBE": 2.03}, "r²SCAN Vineyard prefactor from form 1, THz": 53.0}], "directions": {"along [100]": {"the hops in one period of r²SCAN's route, each in some orientation and sense": [2, 2], "limiting hop": {"r²SCAN": 2, "PBEsol": 2, "RPBE": 2}, "migration barrier, eV": {"r²SCAN": 1.55, "PBEsol": 1.59, "RPBE": 1.41, "spread": "0.18 eV, or 12% of their mean size"}, "activation energy, with its formation, eV": {"r²SCAN": 2.3, "PBEsol": 2.45, "RPBE": 2.12, "spread": "0.33 eV, or 15% of their mean size"}, "rates": {"r²SCAN unstable mode, i THz": 2.4, "r²SCAN Vineyard prefactor from form 1, in the fixed cell, THz": 36.0, "prefactor in a method with another limiting hop or lowest form, from r²SCAN's vibrations of those, as used, THz": {"PBEsol": 16.0}, "log10 of the passages over one such saddle each way, per second, over the number of defects in the lowest form": {"100 °C": {"r²SCAN": -7.4, "PBEsol": -8.3, "RPBE": -5.5, "spread": 2.8}, "300 °C": {"r²SCAN": -0.1, "PBEsol": -0.8, "RPBE": 1.1, "spread": 1.9}, "400 °C": {"r²SCAN": 2.0, "PBEsol": 1.3, "RPBE": 3.0, "spread": 1.7}}}, "log10 of the defect's own diffusion coefficient at 300 °C, in cm²/s": {"r²SCAN": -15.3, "PBEsol": -16.0, "RPBE": -14.3}, "log10 of δD, in cm³/s": {"100 °C": {"r²SCAN": -40.8, "PBEsol": -42.8, "RPBE": -38.3, "spread": 4.5}, "300 °C": {"r²SCAN": -30.0, "PBEsol": -31.3, "RPBE": -28.3, "spread": 3.0}, "400 °C": {"r²SCAN": -27.0, "PBEsol": -28.1, "RPBE": -25.6, "spread": 2.5}}, "limiting saddle, in r²SCAN": {"moving atoms": [{"element": "Ru", "off the straight line": 0.07, "neighbours": {"Si": "1 at 2.29, 1 at 2.56", "Ru": "1 at 2.44, 1 at 2.58"}, "Bader charge": -0.37, "moment": 0.62}], "structure": {"elements, in order": "Si16Ru32Si24Ru47", "positions": [[11.5848, -4.4181, 6.5], [3.6875, 0.7222, 6.5], [14.7395, -2.9737, 8.5027], [12.1071, -0.7222, 8.5027], [6.3199, 2.9737, 6.5], [8.9523, 0.7222, 6.5], [9.4747, 4.4181, 8.5027], [17.372, -0.7222, 8.5027], [11.5848, 2.9737, 6.5], [14.2172, 0.7222, 6.5], [14.7395, 4.4181, 8.5027], [1.5774, -0.7222, 8.5027], [6.3199, -4.4181, 6.5], [19.4821, 0.7222, 6.5], [9.4747, -2.9737, 8.5027], [6.8422, -0.7222, 8.5027], [10.6034, -2.1263, 6.5], [13.2358, -1.5696, 6.5], [14.0409, -4.179, 6.5], [0.8787, 0.4831, 6.5], [5.1912, 2.1263, 8.5027], [2.5587, 1.5696, 8.5027], [12.2834, -3.2127, 8.5027], [14.9158, -0.4831, 8.5027], [15.8683, -2.1263, 6.5], [18.5007, -1.5696, 6.5], [8.776, 3.2127, 6.5], [6.1436, 0.4831, 6.5], [10.456, 2.1263, 8.5027], [7.8236, 1.5696, 8.5027], [7.0185, 4.179, 8.5027], [20.1807, -0.4831, 8.5027], [10.6034, 5.2655, 6.5], [2.7061, -1.5696, 6.5], [14.0409, 3.2127, 6.5], [11.4085, 0.4831, 6.5], [15.7209, 2.1263, 8.5027], [13.0885, 1.5696, 8.5027], [12.2834, 4.179, 8.5027], [4.3861, -0.4831, 8.5027], [5.3385, -2.1263, 6.5], [7.971, -1.5696, 6.5], [8.776, -4.179, 6.5], [16.6733, 0.4831, 6.5], [10.456, -5.2655, 8.5027], [18.3533, 1.5696, 8.5027], [7.0185, -3.2127, 8.5027], [9.651, -0.4831, 8.5027], [11.5393, -4.3974, 10.5485], [3.7091, 0.7437, 10.4934], [14.6742, -2.9941, 12.5047], [12.1214, -0.6049, 12.5092], [11.8842, -4.6775, 14.4294], [3.6719, 0.6458, 14.5262], [6.3194, 2.98, 10.4871], [8.9555, 0.7139, 10.465], [9.4378, 4.3094, 12.5176], [17.3444, -0.6859, 12.5199], [6.3043, 3.2299, 14.5794], [8.7798, 0.562, 14.5091], [11.5821, 2.9826, 10.5077], [14.2061, 0.7343, 10.4959], [14.7416, 4.3972, 12.5522], [1.5419, -0.6729, 12.4973], [11.5817, 2.9448, 14.4711], [14.1896, 0.6474, 14.5055], [6.339, -4.3736, 10.5353], [19.4761, 0.6923, 10.5045], [9.5042, -3.1704, 12.4673], [6.7808, -0.6959, 12.636], [6.1369, -4.274, 14.5132], [19.4088, 0.5834, 14.544], [10.6013, -2.1232, 10.5128], [13.232, -1.5566, 10.5166], [13.9737, -4.1812, 10.5116], [0.8595, 0.5151, 10.5038], [5.2053, 2.1411, 12.4388], [2.5561, 1.591, 12.5122], [12.2027, -3.1507, 12.617], [14.9102, -0.4608, 12.5061], [13.2058, -1.5479, 14.3941], [14.2687, -4.2611, 14.5154], [0.8651, 0.3949, 14.5283], [15.86, -2.1314, 10.5095], [18.4941, -1.5764, 10.5043], [8.7667, 3.1916, 10.4869], [6.1491, 0.4736, 10.5013], [10.4434, 2.067, 12.46], [7.8329, 1.5156, 12.4499], [7.0338, 4.184, 12.5089], [20.1613, -0.5435, 12.5317], [15.8411, -2.0017, 14.3705], [18.4807, -1.639, 14.4149], [8.7481, 3.0129, 14.5107], [6.1867, 0.8022, 14.509], [10.6005, 5.2577, 10.5189], [2.7079, -1.5515, 10.5142], [14.0335, 3.2188, 10.5005], [11.4045, 0.5052, 10.4777], [15.7313, 2.128, 12.4505], [13.0891, 1.6182, 12.4884], [12.301, 4.1865, 12.5158], [4.3736, -0.4511, 12.5045], [10.5845, 5.1469, 14.3911], [2.7407, -1.5846, 14.3721], [14.1477, 3.105, 14.5115], [11.362, 0.5481, 14.5095], [5.3331, -2.1174, 10.515], [7.9663, -1.5597, 10.5398], [8.7753, -4.2159, 10.4784], [16.6578, 0.4907, 10.4886], [10.4463, -5.3464, 12.5558], [18.3399, 1.5622, 12.4623], [7.0621, -3.1396, 12.5594], [9.6927, -0.5163, 12.4721], [5.3877, -1.9886, 14.4154], [9.251, -1.9514, 14.3915], [8.5058, -4.4147, 14.541], [16.7429, 0.6284, 14.5011]]}}}, "across [100]": {"the hops in one period of r²SCAN's route, each in some orientation and sense": [4, 3], "limiting hop": {"r²SCAN": 4, "PBEsol": 4, "RPBE": 4}, "migration barrier, eV": {"r²SCAN": 2.22, "PBEsol": 2.26, "RPBE": 2.03, "spread": "0.23 eV, or 10% of their mean size"}, "form 1 isn't on this route, whose barrier from its own lowest form is, in eV": {"r²SCAN": 2.12, "PBEsol": 2.26, "RPBE": 1.97}, "activation energy, with its formation, eV": {"r²SCAN": 2.98, "PBEsol": 3.12, "RPBE": 2.73, "spread": "0.38 eV, or 13% of their mean size"}, "rates": {"r²SCAN unstable mode, i THz": 2.0, "r²SCAN Vineyard prefactor from form 1, in the fixed cell, THz": 53.0, "prefactor in a method with another limiting hop or lowest form, from r²SCAN's vibrations of those, as used, THz": {"PBEsol": 24.0}, "log10 of the passages over one such saddle each way, per second, over the number of defects in the lowest form": {"100 °C": {"r²SCAN": -16.3, "PBEsol": -17.1, "RPBE": -13.7, "spread": 3.4}, "300 °C": {"r²SCAN": -5.8, "PBEsol": -6.5, "RPBE": -4.1, "spread": 2.4}, "400 °C": {"r²SCAN": -2.9, "PBEsol": -3.5, "RPBE": -1.5, "spread": 2.0}}}, "log10 of the defect's own diffusion coefficient at 300 °C, in cm²/s": {"r²SCAN": -20.2, "PBEsol": -20.8, "RPBE": -18.6}, "log10 of δD, in cm³/s": {"100 °C": {"r²SCAN": -48.9, "PBEsol": -50.7, "RPBE": -45.6, "spread": 5.1}, "300 °C": {"r²SCAN": -34.8, "PBEsol": -36.0, "RPBE": -32.7, "spread": 3.3}, "400 °C": {"r²SCAN": -31.0, "PBEsol": -32.0, "RPBE": -29.1, "spread": 2.9}}, "limiting saddle, in r²SCAN": {"moving atoms": [{"element": "Ru", "off the straight line": 0.54, "neighbours": {"Ru": "1 at 2.30, 1 at 2.95", "Si": "1 at 2.37, 1 at 2.44"}, "Bader charge": -0.18, "moment": 0.58}, {"element": "Si", "off the straight line": 1.01, "neighbours": {"Ru": "2 at 2.35, 1 at 2.37, 1 at 2.47, 1 at 2.49"}, "Bader charge": 0.51}], "structure": {"elements, in order": "Si16Ru32Si24Ru47", "positions": [[11.5848, -4.4181, 6.5], [3.6875, 0.7222, 6.5], [14.7395, -2.9737, 8.5027], [12.1071, -0.7222, 8.5027], [6.3199, 2.9737, 6.5], [8.9523, 0.7222, 6.5], [9.4747, 4.4181, 8.5027], [17.372, -0.7222, 8.5027], [11.5848, 2.9737, 6.5], [14.2172, 0.7222, 6.5], [14.7395, 4.4181, 8.5027], [1.5774, -0.7222, 8.5027], [6.3199, -4.4181, 6.5], [19.4821, 0.7222, 6.5], [9.4747, -2.9737, 8.5027], [6.8422, -0.7222, 8.5027], [10.6034, -2.1263, 6.5], [13.2358, -1.5696, 6.5], [14.0409, -4.179, 6.5], [0.8787, 0.4831, 6.5], [5.1912, 2.1263, 8.5027], [2.5587, 1.5696, 8.5027], [12.2834, -3.2127, 8.5027], [14.9158, -0.4831, 8.5027], [15.8683, -2.1263, 6.5], [18.5007, -1.5696, 6.5], [8.776, 3.2127, 6.5], [6.1436, 0.4831, 6.5], [10.456, 2.1263, 8.5027], [7.8236, 1.5696, 8.5027], [7.0185, 4.179, 8.5027], [20.1807, -0.4831, 8.5027], [10.6034, 5.2655, 6.5], [2.7061, -1.5696, 6.5], [14.0409, 3.2127, 6.5], [11.4085, 0.4831, 6.5], [15.7209, 2.1263, 8.5027], [13.0885, 1.5696, 8.5027], [12.2834, 4.179, 8.5027], [4.3861, -0.4831, 8.5027], [5.3385, -2.1263, 6.5], [7.971, -1.5696, 6.5], [8.776, -4.179, 6.5], [16.6733, 0.4831, 6.5], [10.456, -5.2655, 8.5027], [18.3533, 1.5696, 8.5027], [7.0185, -3.2127, 8.5027], [9.651, -0.4831, 8.5027], [11.4997, -4.4013, 10.4904], [3.6131, 0.7141, 10.502], [14.6327, -2.9839, 12.6143], [12.1405, -0.5946, 12.5097], [11.4111, -4.3854, 14.4434], [3.3986, 0.6962, 14.6156], [6.4615, 3.0061, 10.4417], [8.9083, 0.679, 10.5417], [9.3994, 4.3796, 12.5237], [17.3393, -0.7752, 12.5379], [6.8332, 3.7542, 15.1076], [9.1392, 0.6344, 14.5361], [11.5811, 2.9906, 10.5044], [14.2206, 0.7373, 10.4836], [14.7224, 4.3686, 12.5067], [1.5676, -0.6508, 12.549], [11.639, 3.1024, 14.5278], [14.198, 0.5965, 14.5058], [6.3126, -4.4195, 10.4904], [19.4627, 0.6808, 10.4993], [9.4164, -2.9997, 12.5229], [6.7189, -0.7086, 12.5012], [6.2493, -4.3471, 14.4882], [19.4491, 0.7143, 14.4939], [10.5978, -2.1165, 10.4883], [13.2299, -1.5547, 10.5201], [13.9272, -4.136, 10.5151], [0.8938, 0.5092, 10.5195], [5.0947, 2.0897, 12.0855], [2.5049, 1.6668, 12.5549], [12.1946, -3.1634, 12.5054], [14.9159, -0.4653, 12.4865], [10.5513, -2.1309, 14.4449], [13.1973, -1.609, 14.3552], [0.9004, 0.5741, 14.5199], [15.8548, -2.1766, 10.5583], [18.4927, -1.6141, 10.5541], [8.8102, 3.1369, 10.5404], [6.1479, 0.4537, 10.4578], [10.4746, 2.1101, 12.4803], [7.8034, 1.4806, 12.637], [6.9792, 4.0388, 12.654], [20.1934, -0.5051, 12.5201], [15.7917, -2.0194, 14.4415], [18.5217, -1.5329, 14.4635], [9.0337, 3.1174, 14.5728], [5.4541, 1.9814, 14.3561], [10.5984, 5.2589, 10.5156], [2.7069, -1.5581, 10.5336], [14.0288, 3.2123, 10.4795], [11.3833, 0.509, 10.4774], [15.7196, 2.1065, 12.4428], [13.1023, 1.6156, 12.4595], [12.3057, 4.2, 12.5131], [4.3234, -0.4224, 12.5845], [10.6314, 5.3022, 14.3727], [2.7155, -1.6179, 14.4229], [14.1248, 3.0743, 14.5063], [11.5677, 0.645, 14.5436], [5.3387, -2.119, 10.5195], [7.9781, -1.5872, 10.5204], [8.7712, -4.1976, 10.486], [16.6704, 0.4494, 10.4966], [10.3865, -5.2835, 12.4612], [18.3224, 1.5613, 12.4514], [7.0196, -3.2178, 12.4973], [9.7476, -0.519, 12.5142], [5.3654, -2.1181, 14.3481], [7.9227, -1.4557, 14.3639], [8.7261, -4.2344, 14.5007], [16.7013, 0.5819, 14.4841]]}}}}, "for reference, copper's vacancy on (111), calculated alike": {"migration barrier, eV": {"r²SCAN": 0.74, "PBEsol": 0.75, "RPBE": 0.63}, "activation energy, with its formation, eV": {"r²SCAN": 1.61, "PBEsol": 1.68, "RPBE": 1.35}}, "doubts": ["Some of these results are doubtful; see the notes after them."], "notes_on_the_results": {"doubts": ["Some of its structures, but not all, have moments on the slab's held underside, and their magnetism lowers them by up to 0.04 eV in r²SCAN. So that much of its energies' differences may not be the defect's own.", "The search found other magnetic states, lower by up to 0.04 eV in r²SCAN. Their energies are used, but their structures weren't relaxed again. r²SCAN tends to overstate metals' magnetism.", "In r²SCAN the Si adatom on (010) forms for under 0.15 eV, so in equilibrium this face wouldn't stay as it was cut."]}, "run_times": ["r²SCAN relaxation of the crystal, and its stresses in each functional, in the DFT code (12 atoms): 157 s on 16 vCPUs (AMD EPYC).", "r²SCAN relaxation of the clean face in the DFT code (30 atoms): 38 s on 16 vCPUs (AMD EPYC).", "r²SCAN relaxation (120 atoms): 19 s on one H100.", "r²SCAN single point, with a search for lower electronic states, in the DFT code (120 atoms): 62 s on one H100.", "PBEsol single point, with a search for lower electronic states, in the DFT code (120 atoms): 20 s on one H100.", "RPBE single point, with a search for lower electronic states, in the DFT code (120 atoms): 26 s on one H100.", "r²SCAN vibrations in the DFT code (120 atoms): 106 s on one H100.", "search for forms and paths on a learned potential (119 atoms): 2,834 s on 16 vCPUs (AMD EPYC).", "r²SCAN single points on proposed structures in the DFT code, 5 runs (119 atoms): 156 to 401 s each on 16 vCPUs (AMD EPYC 9R45, Intel Xeon, Intel Xeon 6975P-C, Intel Xeon Platinum 8488C).", "r²SCAN relaxation, 3 runs (119 atoms): 108 to 257 s each on 16 vCPUs (AMD EPYC 9755, Intel Xeon).", "r²SCAN climbing-image elastic band in the DFT code, 5 runs (119 atoms): 39 to 54 s each on one H100.", "r²SCAN single point, with a search for lower electronic states, in the DFT code, 6 runs (119 atoms): 1,262 to 3,286 s each on 16 vCPUs (AMD EPYC, AMD EPYC 9755, Intel Xeon, Intel Xeon 6975P-C).", "PBEsol single point, with a search for lower electronic states, in the DFT code, 6 runs (119 atoms): 329 to 840 s each on 16 vCPUs (AMD EPYC, Intel Xeon, Intel Xeon Platinum 8488C).", "RPBE single point, with a search for lower electronic states, in the DFT code, 6 runs (119 atoms): 389 to 1,106 s each on 16 vCPUs (AMD EPYC, Intel Xeon, Intel Xeon 6975P-C).", "r²SCAN vibrations, for some of the atoms, in the DFT code, 15 runs (119 atoms): 155 to 180 s each on one H100.", "search for forms and paths on a learned potential (119 atoms): 1,440 s on 32 vCPUs (AMD EPYC).", "r²SCAN single points on proposed structures in the DFT code (119 atoms): 9 s on one H100."]}